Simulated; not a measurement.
{"series": "Ions by the loss of F from SiFX2, in the gas", "what_changes": "the ligand X", "about": "These values are gathered from the members' own records, and the series may have further members that aren't given here. A pair of members is compared in the methods that have both. The methods disagree on it if two put it in opposite orders, each by more than any stated margin, and it's otherwise too close to tell if one is within that margin. Signs are counted likewise. A percentage is null where the mean size is within the margin. Agreement between methods doesn't show that they're right.", "quantities": [{"quantity": "the threshold at 0 K of dissociative attachment, with the electron on what is lost, in eV", "methods_and_checks": ["A threshold is the least energy that an electron has to bring for the parts at rest, with no barrier or resonance calculated, and a negative one means that the step gives out energy. Single points in PySCF, in a triple-zeta basis with diffuse functions (quadruple zeta for CCSD(T)), on ωB97X-D3(BJ) structures, with a shared spin–orbit shift and, unless the value is vertical, zero-point energy. A member may never have been made. Each ion has the lowest form that any start reached. Other isomers weren't searched for, and may lie lower. Thresholds of attachment aren't checked against measurements."], "members": [{"member": "e⁻ + SiH2F → SiH2 + F⁻ (X = H)", "ωB97M-V": 1.92, "PBE0-D3(BJ)": 2.2, "r²SCAN-D4": 2.38, "B2GP-PLYP-D3(BJ)": 2.08, "CCSD(T)": 2.02}, {"member": "e⁻ + SiMe2F → SiMe2 + F⁻ (X = Me)", "ωB97M-V": 2.04, "PBE0-D3(BJ)": 2.32, "r²SCAN-D4": 2.49, "B2GP-PLYP-D3(BJ)": 2.2, "CCSD(T)": 2.14}, {"member": "e⁻ + SiFCl2 → SiCl2 + F⁻ (X = Cl)", "ωB97M-V": 1.13, "PBE0-D3(BJ)": 1.41, "r²SCAN-D4": 1.6, "B2GP-PLYP-D3(BJ)": 1.29, "CCSD(T)": 1.28}, {"member": "e⁻ + SiFBr2 → SiBr2 + F⁻ (X = Br)", "ωB97M-V": 1.17, "PBE0-D3(BJ)": 1.41, "r²SCAN-D4": 1.59, "B2GP-PLYP-D3(BJ)": 1.29, "CCSD(T)": 1.29}, {"member": "e⁻ + SiFI2 → SiI2 + F⁻ (X = I)", "ωB97M-V": 1.26, "PBE0-D3(BJ)": 1.46, "r²SCAN-D4": 1.62, "B2GP-PLYP-D3(BJ)": 1.34, "CCSD(T)": 1.34}, {"member": "e⁻ + SiF(NH2)2 → Si(NH2)2 + F⁻ (X = NH2, amido)", "ωB97M-V": 1.06, "PBE0-D3(BJ)": 1.34, "r²SCAN-D4": 1.5, "B2GP-PLYP-D3(BJ)": 1.2, "CCSD(T)": 1.19}, {"member": "e⁻ + SiF(NMe2)2 → Si(NMe2)2 + F⁻ (X = NMe2, dimethylamido)", "ωB97M-V": 1.2, "PBE0-D3(BJ)": 1.45, "r²SCAN-D4": 1.6, "B2GP-PLYP-D3(BJ)": 1.31, "CCSD(T)": 1.29}, {"member": "e⁻ + SiF(OH)2 → Si(OH)2 + F⁻ (X = OH, hydroxo)", "ωB97M-V": 1.03, "PBE0-D3(BJ)": 1.34, "r²SCAN-D4": 1.53, "B2GP-PLYP-D3(BJ)": 1.21, "CCSD(T)": 1.2}, {"member": "e⁻ + SiF(OMe)2 → Si(OMe)2 + F⁻ (X = OMe, methoxo)", "ωB97M-V": 1.02, "PBE0-D3(BJ)": 1.31, "r²SCAN-D4": 1.49, "B2GP-PLYP-D3(BJ)": 1.18, "CCSD(T)": 1.17}], "agreement": {"margin": 0.05, "all methods": {"on_each_member's_sign": {"agree": 9, "disagree": 0}, "on_each_pair's_order": {"agree": 27, "disagree": 0, "too_close_to_tell": 9}}, "PBE0-D3(BJ) against ωB97M-V": {"on_each_member's_sign": {"agree": 9, "disagree": 0}, "on_each_pair's_order": {"agree": 27, "disagree": 0, "too_close_to_tell": 9}, "mean_difference": 0.268, "mean_absolute_difference_as_percent_of_the_mean_size": 20.4, "mean_absolute_difference_in_changes_between_members_as_percent_of_their_mean_size": 9.0}, "r²SCAN-D4 against ωB97M-V": {"on_each_member's_sign": {"agree": 9, "disagree": 0}, "on_each_pair's_order": {"agree": 27, "disagree": 0, "too_close_to_tell": 9}, "mean_difference": 0.441, "mean_absolute_difference_as_percent_of_the_mean_size": 33.6, "mean_absolute_difference_in_changes_between_members_as_percent_of_their_mean_size": 12.3}, "B2GP-PLYP-D3(BJ) against ωB97M-V": {"on_each_member's_sign": {"agree": 9, "disagree": 0}, "on_each_pair's_order": {"agree": 27, "disagree": 0, "too_close_to_tell": 9}, "mean_difference": 0.141, "mean_absolute_difference_as_percent_of_the_mean_size": 10.7, "mean_absolute_difference_in_changes_between_members_as_percent_of_their_mean_size": 9.0}, "CCSD(T) against ωB97M-V": {"on_each_member's_sign": {"agree": 9, "disagree": 0}, "on_each_pair's_order": {"agree": 28, "disagree": 0, "too_close_to_tell": 8}, "mean_difference": 0.121, "mean_absolute_difference_as_percent_of_the_mean_size": 9.2, "mean_absolute_difference_in_changes_between_members_as_percent_of_their_mean_size": 9.3}}}, {"quantity": "the threshold at 0 K of dissociative ionisation, in eV", "methods_and_checks": ["A threshold is the least energy that an electron has to bring for the parts at rest, with no barrier or resonance calculated, and a negative one means that the step gives out energy. Single points in PySCF, in a triple-zeta basis with diffuse functions (quadruple zeta for CCSD(T)), on ωB97X-D3(BJ) structures, with a shared spin–orbit shift and, unless the value is vertical, zero-point energy. A member may never have been made. Each ion has the lowest form that any start reached. Other isomers weren't searched for, and may lie lower. The check that follows covers only the members that are marked as within it. On 16 measured thresholds of dissociative ionisation (of halomethanes, three hydrides and three carbonyls), ωB97M-V is off by a mean of 0.25 eV (2.1%), which passes the limit of 3% that was set beforehand, as do its trends."], "members": [{"member": "e⁻ + SiH2F → SiH2⁺ + F + 2 e⁻ (X = H)", "ωB97M-V": 14.3, "PBE0-D3(BJ)": 14.35, "r²SCAN-D4": 14.54, "B2GP-PLYP-D3(BJ)": 14.34, "CCSD(T)": 14.47}, {"member": "e⁻ + SiMe2F → SiMe2⁺ + F + 2 e⁻ (X = Me)", "ωB97M-V": 13.12, "PBE0-D3(BJ)": 13.11, "r²SCAN-D4": 13.26, "B2GP-PLYP-D3(BJ)": 13.19, "CCSD(T)": 13.33}, {"member": "e⁻ + SiFCl2 → SiCl2⁺ + F + 2 e⁻ (X = Cl)", "ωB97M-V": 14.09, "PBE0-D3(BJ)": 14.09, "r²SCAN-D4": 14.22, "B2GP-PLYP-D3(BJ)": 14.14, "CCSD(T)": 14.25}, {"member": "e⁻ + SiFBr2 → SiBr2⁺ + F + 2 e⁻ (X = Br)", "ωB97M-V": 13.78, "PBE0-D3(BJ)": 13.74, "r²SCAN-D4": 13.87, "B2GP-PLYP-D3(BJ)": 13.79, "CCSD(T)": 13.89}, {"member": "e⁻ + SiFI2 → SiI2⁺ + F + 2 e⁻ (X = I)", "ωB97M-V": 13.36, "PBE0-D3(BJ)": 13.25, "r²SCAN-D4": 13.37, "B2GP-PLYP-D3(BJ)": 13.28, "CCSD(T)": 13.36}, {"member": "e⁻ + SiF(NH2)2 → Si(NH2)2⁺ + F + 2 e⁻ (X = NH2, amido)", "ωB97M-V": 12.67, "PBE0-D3(BJ)": 12.64, "r²SCAN-D4": 12.75, "B2GP-PLYP-D3(BJ)": 12.69, "CCSD(T)": 12.81}, {"member": "e⁻ + SiF(NMe2)2 → Si(NMe2)2⁺ + F + 2 e⁻ (X = NMe2, dimethylamido)", "ωB97M-V": 12.09, "PBE0-D3(BJ)": 12.01, "r²SCAN-D4": 12.12, "B2GP-PLYP-D3(BJ)": 12.04, "CCSD(T)": 12.17}, {"member": "e⁻ + SiF(OH)2 → Si(OH)2⁺ + F + 2 e⁻ (X = OH, hydroxo)", "ωB97M-V": 13.49, "PBE0-D3(BJ)": 13.51, "r²SCAN-D4": 13.61, "B2GP-PLYP-D3(BJ)": 13.55, "CCSD(T)": 13.68}, {"member": "e⁻ + SiF(OMe)2 → Si(OMe)2⁺ + F + 2 e⁻ (X = OMe, methoxo)", "ωB97M-V": 12.95, "PBE0-D3(BJ)": 12.95, "r²SCAN-D4": 13.05, "B2GP-PLYP-D3(BJ)": 12.96, "CCSD(T)": 13.11}], "agreement": {"margin": 0.05, "all methods": {"on_each_member's_sign": {"agree": 9, "disagree": 0}, "on_each_pair's_order": {"agree": 35, "disagree": 0, "too_close_to_tell": 1}}, "PBE0-D3(BJ) against ωB97M-V": {"on_each_member's_sign": {"agree": 9, "disagree": 0}, "on_each_pair's_order": {"agree": 36, "disagree": 0}, "mean_difference": -0.0222, "mean_absolute_difference_as_percent_of_the_mean_size": 0.3, "mean_absolute_difference_in_changes_between_members_as_percent_of_their_mean_size": 6.9}, "r²SCAN-D4 against ωB97M-V": {"on_each_member's_sign": {"agree": 9, "disagree": 0}, "on_each_pair's_order": {"agree": 36, "disagree": 0}, "mean_difference": 0.104, "mean_absolute_difference_as_percent_of_the_mean_size": 0.8, "mean_absolute_difference_in_changes_between_members_as_percent_of_their_mean_size": 9.1}, "B2GP-PLYP-D3(BJ) against ωB97M-V": {"on_each_member's_sign": {"agree": 9, "disagree": 0}, "on_each_pair's_order": {"agree": 36, "disagree": 0}, "mean_difference": 0.0144, "mean_absolute_difference_as_percent_of_the_mean_size": 0.3, "mean_absolute_difference_in_changes_between_members_as_percent_of_their_mean_size": 6.9}, "CCSD(T) against ωB97M-V": {"on_each_member's_sign": {"agree": 9, "disagree": 0}, "on_each_pair's_order": {"agree": 35, "disagree": 0, "too_close_to_tell": 1}, "mean_difference": 0.136, "mean_absolute_difference_as_percent_of_the_mean_size": 1.0, "mean_absolute_difference_in_changes_between_members_as_percent_of_their_mean_size": 8.7}}}, {"quantity": "the threshold at 0 K of dissociative attachment, with the electron on what remains, in eV", "methods_and_checks": ["A threshold is the least energy that an electron has to bring for the parts at rest, with no barrier or resonance calculated, and a negative one means that the step gives out energy. Single points in PySCF, in a triple-zeta basis with diffuse functions (quadruple zeta for CCSD(T)), on ωB97X-D3(BJ) structures, with a shared spin–orbit shift and, unless the value is vertical, zero-point energy. A member may never have been made. Each ion has the lowest form that any start reached. Other isomers weren't searched for, and may lie lower. Thresholds of attachment aren't checked against measurements."], "members": [{"member": "e⁻ + SiH2F → SiH2⁻ + F (X = H)", "ωB97M-V": 4.28, "PBE0-D3(BJ)": 4.18, "r²SCAN-D4": 4.29, "B2GP-PLYP-D3(BJ)": 4.41, "CCSD(T)": 4.3}, {"member": "e⁻ + SiMe2F → SiMe2⁻ + F (X = Me)", "ωB97M-V": 5.06, "PBE0-D3(BJ)": 4.99, "r²SCAN-D4": 5.12, "B2GP-PLYP-D3(BJ)": 5.14, "CCSD(T)": 5.04}, {"member": "e⁻ + SiFCl2 → SiCl2⁻ + F (X = Cl)", "ωB97M-V": 3.39, "PBE0-D3(BJ)": 3.33, "r²SCAN-D4": 3.55, "B2GP-PLYP-D3(BJ)": 3.48, "CCSD(T)": 3.46}, {"member": "e⁻ + SiFBr2 → SiBr2⁻ + F (X = Br)", "ωB97M-V": 3.16, "PBE0-D3(BJ)": 3.08, "r²SCAN-D4": 3.29, "B2GP-PLYP-D3(BJ)": 3.21, "CCSD(T)": 3.18}, {"member": "e⁻ + SiFI2 → SiI2⁻ + F (X = I)", "ωB97M-V": 2.89, "PBE0-D3(BJ)": 2.82, "r²SCAN-D4": 3.0, "B2GP-PLYP-D3(BJ)": 2.96, "CCSD(T)": 2.9}], "agreement": {"margin": 0.05, "all methods": {"on_each_member's_sign": {"agree": 5, "disagree": 0}, "on_each_pair's_order": {"agree": 10, "disagree": 0}}, "PBE0-D3(BJ) against ωB97M-V": {"on_each_member's_sign": {"agree": 5, "disagree": 0}, "on_each_pair's_order": {"agree": 10, "disagree": 0}, "mean_difference": -0.076, "mean_absolute_difference_as_percent_of_the_mean_size": 2.0, "mean_absolute_difference_in_changes_between_members_as_percent_of_their_mean_size": 1.6}, "r²SCAN-D4 against ωB97M-V": {"on_each_member's_sign": {"agree": 5, "disagree": 0}, "on_each_pair's_order": {"agree": 10, "disagree": 0}, "mean_difference": 0.094, "mean_absolute_difference_as_percent_of_the_mean_size": 2.5, "mean_absolute_difference_in_changes_between_members_as_percent_of_their_mean_size": 6.8}, "B2GP-PLYP-D3(BJ) against ωB97M-V": {"on_each_member's_sign": {"agree": 5, "disagree": 0}, "on_each_pair's_order": {"agree": 10, "disagree": 0}, "mean_difference": 0.084, "mean_absolute_difference_as_percent_of_the_mean_size": 2.2, "mean_absolute_difference_in_changes_between_members_as_percent_of_their_mean_size": 3.3}, "CCSD(T) against ωB97M-V": {"on_each_member's_sign": {"agree": 5, "disagree": 0}, "on_each_pair's_order": {"agree": 10, "disagree": 0}, "mean_difference": 0.02, "mean_absolute_difference_as_percent_of_the_mean_size": 0.7, "mean_absolute_difference_in_changes_between_members_as_percent_of_their_mean_size": 3.5}}}]}